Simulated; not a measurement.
{"molecule": "WCl5(SH)", "what": "The cross section and rate for the ionisation of pentachloro(sulfanyl)tungsten by electrons, with its polarisability, in the gas", "formula": "HCl5SW", "ligands": {"SH": "sulfanyl"}, "about": "Each species is calculated as one molecule in vacuum, in its lowest form found. Molecules are chosen to fill series, and some have never been made.", "series": ["The ions of WCl5X, in the gas"], "method": {"structure": "The lowest form found of the neutral, a singlet, from starts that the learned potential OrbMol-v2 proposed. It was relaxed in ωB97X-D3(BJ), in PySCF.", "cross_section": "The binary-encounter-Bethe (BEB) model of Kim and Rudd (Phys. Rev. A 50, 3954), a formula with no fitted constant, on the binding and kinetic energies of Hartree–Fock orbitals from PySCF 2.15.1. Those are in def2-TZVP. The level with the largest share (94%) of the orbital that ωB97X-D3(BJ)'s ion lacks is moved to ωB97M-V's vertical ionisation energy, as is any that lies above that, and the others keep Hartree–Fock's energies, which are often too deep. The rates depend strongly on those levels, so they're rougher than the peak. It's the total over all the ions that a collision gives, but leaves out excitation followed by autoionisation. Orbitals of like energies are listed together. Atoms beyond Ne have that basis uncontracted, and SBKJC core potentials, after Huo and Kim (Chem. Phys. Lett. 319, 576). Ionisation from those cores is left out.", "on_G₀W₀'s_levels": "The same sum, on ωB97X-D3(BJ)'s orbitals in that basis, with their binding energies from PySCF's G₀W₀ (density-fitted, by analytic continuation), and with no level moved. Each estimates a band of the photoelectron spectrum, without spin–orbit coupling, though beyond about 20 eV a real band often breaks up into satellites. Levels that DFT puts deeper than 40 eV only keep DFT's energies, and are marked so. A level's make-up is Löwdin's, in the free atoms' orbitals.", "dipole_and_polarisability": "ωB97M-V without its VV10 term, in PySCF, with all electrons in x2c-TZVPPall and diffuse functions. The polarisability is the electronic part alone, from the dipole in small static fields."}, "checks_against_measurements": ["On 1 measured peak cross section of a transition metal's compound, BEB on Hartree–Fock's levels is off by 0.30 Å² (2.0%), but that is too few to judge. BEB on G₀W₀'s levels is off by 9.7%.", "The rates, and the cross sections away from the peak, aren't checked.", "On 23 measured first photoelectron bands of transition metals' compounds (mostly closed shells), G₀W₀ is off by a mean of 0.25 eV (2.6%) and at most 0.7 eV, which passes the limit of 5% that was set beforehand. Their deeper levels aren't checked.", "On 16 measured polarisabilities (of hydrides, halides, three metallocenes and OsO4), ωB97M-V is off by a mean of 0.31 Å³ (3.6%), which passes the limit of 6% that was set beforehand, as do its trends. It had no case like this one, so this counts as unchecked."], "vertical_ionisation_energy_eV": {"ωB97M-V": 10.04, "PBE0-D3(BJ)": 9.85, "r²SCAN-D4": 9.69, "B2GP-PLYP-D3(BJ)": 9.95, "CCSD(T)": 10.04}, "Hartree–Fock_orbitals_[binding_eV,kinetic_eV,electrons]": [[11.0, 22.6, 2, "moved to the ionisation energy"], [11.9, 25.1, 2], [12.2, 25.8, 4], [12.5, 25.3, 2], [13.0, 24.9, 6], [13.8, 23.6, 2], [14.8, 23.2, 6], [15.8, 22.0, 4], [16.2, 25.1, 2], [16.9, 27.3, 2], [17.2, 27.4, 2], [17.5, 21.0, 2], [27.1, 13.3, 2], [30.1, 16.0, 8], [31.2, 13.9, 2], [59.8, 50.6, 6], [100.5, 37.2, 2]], "BEB_cross_section_Å²": {"12 eV": 0.324, "15 eV": 2.4, "20 eV": 7.78, "30 eV": 15.1, "50 eV": 21.1, "70 eV": 22.2, "100 eV": 21.4, "200 eV": 16.7, "500 eV": 9.65, "1000 eV": 5.8}, "its_peak": {"eV": 72, "Å²": 22.2}, "BEB_rate_coefficient_for_Maxwellian_electrons_m³_per_s": {"kT = 2 eV": {"value": 3.6e-16, "with_the_methods'_highest_and_lowest_ionisation_energies": [3.6e-16, 3.9e-16]}, "kT = 3 eV": {"value": 3.5e-15, "with_the_methods'_highest_and_lowest_ionisation_energies": [3.5e-15, 3.7e-15]}, "kT = 5 eV": {"value": 2.6e-14, "with_the_methods'_highest_and_lowest_ionisation_energies": [2.6e-14, 2.7e-14]}, "kT = 10 eV": {"value": 1.5e-13, "with_the_methods'_highest_and_lowest_ionisation_energies": [1.5e-13, 1.5e-13]}}, "on_G₀W₀'s_levels": {"G₀W₀_levels_[binding_eV,kinetic_eV,electrons,make-up]": [[10.2, 23.8, 2, "55% S 3p, 41% Cl 3p"], [11.1, 25.7, 6, "80% Cl 3p"], [11.4, 25.6, 2, "94% Cl 3p"], [11.8, 25.1, 6, "97% Cl 3p"], [12.6, 23.9, 2, "55% Cl 3p, 23% S 3p"], [13.4, 23.4, 6, "87% Cl 3p"], [14.0, 23.1, 2, "60% Cl 3p, 33% W 5d"], [14.4, 23.0, 2, "67% Cl 3p, 32% W 5d"], [14.4, 26.7, 2, "52% Cl 3p, 27% W 5d"], [14.9, 27.6, 2, "65% Cl 3p, 22% W 5d"], [15.3, 27.3, 2, "62% Cl 3p, 23% W 5d"], [15.7, 20.8, 2, "34% S 3p, 28% Cl 3p"], [23.0, 13.4, 2, "71% S 3s"], [24.8, 16.1, 4, "93% Cl 3s"], [25.3, 16.1, 4, "90% Cl 3s"], [26.0, 14.0, 2, "76% Cl 3s"], [53.4, 50.4, 6, "98% W 5p", "DFT's"], [89.4, 37.5, 2, "98% W 5s", "DFT's"]], "BEB_cross_section_Å²": {"12 eV": 0.712, "15 eV": 4.17, "20 eV": 10.9, "30 eV": 19.4, "50 eV": 25.6, "70 eV": 26.4, "100 eV": 25.1, "200 eV": 19.3, "500 eV": 11.0, "1000 eV": 6.57}, "its_peak": {"eV": 67, "Å²": 26.4}, "BEB_rate_coefficient_for_Maxwellian_electrons_m³_per_s": {"kT = 2 eV": 5.9e-16, "kT = 3 eV": 5.4e-15, "kT = 5 eV": 3.7e-14, "kT = 10 eV": 1.9e-13}, "agreement": "Its first level, at 10.20 eV, is 2% above ωB97M-V's vertical ionisation energy. Its peak is 19% above that on Hartree–Fock's levels, and its rate at kT = 3 eV is 54% above theirs."}, "in_ωB97M-V": {"dipole_moment_D": 1.68, "mean_polarisability_Å³": 22.5}, "atoms_in_ωB97X-D3(BJ)_Å": "W 0.000 0.000 0.000; Cl 2.089 0.097 0.874; Cl -1.820 0.237 -1.335; Cl -1.135 -1.221 1.589; Cl -0.573 1.801 1.285; Cl 0.518 -2.041 -0.889; S 0.855 1.251 -1.785; H 2.132 1.398 -1.408", "run_times": ["ωB97X-D3(BJ) relaxations of a neutral species, with its vibrations, and its single points in four functionals and with spin–orbit coupling, and its ions at that structure, its Hartree–Fock orbitals and its dipole in small fields, in PySCF (8 atoms): 2,075 s on 8 vCPUs (Intel Xeon).", "ωB97X-D3(BJ) single points of a neutral and its cation, with the neutral's Hartree–Fock orbitals and G0W0 levels, in PySCF (8 atoms): 287 s on 8 vCPUs (AMD EPYC)."]}